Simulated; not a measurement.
{"formula": "Tl2MnCl6", "space_group": "Fm-3m", "property": "effective masses", "method": {"name": "r²SCAN+U+rVV10 without spin–orbit coupling or phonons, as the bare bands' conductivity masses, averaged over each edge's carriers at 300 K", "program": "The DFT code and BoltzTraP2 26.3.1", "known_error": "We have no test on magnets, whose masses depend strongly on the functional and the U."}, "notes": ["The distance to the next band is the least at one k-point, among the states within 0.1 eV of the edge.", "The masses are averaged over magnetic domains.", "The moments are held in their order, which a real crystal may have lost at 300 K. Another order, even of nearly the same energy, can halve or double a heavy mass.", "These masses can depend strongly on the U, and with the same U two codes differed by a quarter in one of our tests. Real carriers in such a crystal may hop as small polarons, which are left out.", "The remaining notes are on the crystal's structure and ground state.", "In our tests on five chlorides and bromides, the gap in r²SCAN with a U was up to 1.5 eV too narrow.", "r²SCAN+U+rVV10 can choose the wrong magnetic order, or give one to a crystal that really has none."], "caution": "Some of these results are doubtful; see the notes after them.", "values": {"electron_mass_mₑ": 1.1, "electron_density_of_states_mass_mₑ": 1.1, "effective_density_of_conduction_states_at_300_K_per_cm3": 3.1e+19, "distance_to_the_next_conduction_band_of_its_spin_eV": 0.33, "hole_mass_mₑ": 1.0, "hole_density_of_states_mass_mₑ": 2.2, "effective_density_of_valence_states_at_300_K_per_cm3": 8.1e+19, "distance_to_the_next_valence_band_of_its_spin_eV": 0.0}, "structure": {"cell": {"a": 9.627}, "sites": [["Tl", "8c", 0.25, 0.25, 0.25], ["Mn", "4a", 0, 0, 0], ["Cl", "24e", 0.2374, 0, 0]], "relaxed_in": "r²SCAN+U+rVV10 (U = 1.7 eV on Mn)", "starting_structure": "a calculated one from the Alexandria database"}, "ground_state": {"method": "r²SCAN+U+rVV10", "program": "dft", "energy_above_hull_meV_per_atom": 46, "magnetic_order": "antiferromagnetic"}, "notes_on_the_results": {"notes": ["The gap of these bands, 0.85 eV, is well under HSE06's, 1.54, but HSE06 can overstate the gaps of such compounds, so either may be the nearer.", "The magnetic cell is twice as large as the crystal's primitive cell. That folds the bands, so the next band can be the same one, brought from another wavevector."]}, "run_times": {"this_property": ["r²SCAN+U+rVV10 single point with band energies, 6 runs (18 atoms, 108 k-points, spin-polarised): from 16 s (bands at 20 k-points) to 1.8 min (bands at 245 k-points) on 16 vCPUs, summing to 4.4 min.", "BoltzTraP2, band interpolation and Boltzmann transport (18 atoms, 16 bands, 368 irreducible k-points): 8 s on 4 vCPUs (AMD EPYC).", "Together these used 71 vCPU-minutes."]}}